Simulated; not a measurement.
{"formula": "K2TeI2Cl4", "space_group": "I4/m", "property": "Bader charges", "method": {"name": "r²SCAN+rVV10, with Bader's analysis of the density", "program": "our DFT code", "known_error": "In our tests on over 100 crystals, our DFT code's and VASP's mean charges of an element differed by 0.01 e in the median, and by about 0.3 e at most, in perchlorates, where our DFT code's match a calculation with all the electrons."}, "notes": ["A Bader charge is not an oxidation state: in a salt it's usually smaller, and in an alloy it also counts how the atoms share the space.", "Our own script averages the atoms' charges, and gives any maximum of the density on a bond between two like atoms of a non-metal or metalloid to those atoms.", "The values leave out spin–orbit coupling.", "The remaining notes are on the crystal's structure and ground state.", "The gap of a halide in r²SCAN+rVV10 is typically 25 to 35% too narrow, by our tests.", "With spin–orbit coupling a gap in r²SCAN+rVV10 is usually too narrow, so it needn't be nearer the real one than the gap without."], "structure": {"cell": {"a": 7.403, "c": 10.808}, "sites": [["K", "4d", 0, 0.5, 0.25], ["Te", "2a", 0, 0, 0], ["I", "4e", 0, 0, 0.2718], ["Cl", "8h", 0.157, 0.3069, 0]], "relaxed_in": "r²SCAN+rVV10", "starting_structure": "a calculated one, made by putting other elements into a structure from the Materials Project or the Crystallography Open Database and relaxing it with the learned potential PET-OMat"}, "values": {"mean_charges_e": {"K": 0.87, "Te": 1.54, "I": -0.41, "Cl": -0.62}, "mean_basin_volumes_Å3": {"K": 22.9, "Te": 18.8, "I": 49.5, "Cl": 33.2}}, "ground_state": {"method": "r²SCAN+rVV10", "program": "our DFT code", "energy_above_hull_meV_per_atom": 20, "magnetic_order": "none"}, "run_times": {"this_property": ["Our DFT code, r²SCAN+rVV10 single point with Bader charges (9 atoms, 5×5×5 k-mesh): 19 s on 4 vCPUs (AMD EPYC)."]}}